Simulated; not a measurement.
{"material": "amorphous SiO₂/largely crystalline HfO₂ with an oxide layer of 50% Nb and 50% Zr", "family": "dipole layers between amorphous silica and largely crystalline hafnia", "design": {"dopant": "Nb", "codopant": "Zr", "share": 50}, "added_cations_1e14_per_cm2": {"Nb": 3.63, "Zr": 3.63}, "method": "Learned potentials made this structure. NEP89 quenched the two films, and PET-MAD relaxed them, and then, with every mass set to 25 u, melted the middle of the stack at 5000 K, held it at 3200 K for 4.5 ps, cooled it to 1400 K in 9 ps and then to 100 K, and relaxed it. r²SCAN at 500 eV (PAW, Γ point, dipole correction) then relaxed it for up to 12 steps, towards 0.12 eV/Å. Atoms tagged 0 stayed where the potentials put them, and those tagged 2 moved as one body. The undoped stacks' and crystalline oxides' values were calculated beforehand in the DFT code, with the same PAW files. A threshold shift is the vacuum step of a blank, which is the same stack with a layer of HfO₂, less this stack's.", "check_against_measurements": "This method missed its check: for six elements, differences between mean shifts were 0.32 V off, where 0.25 was allowed and predicting no change gives 0.44. That supports a large change's direction, and not its size. The other quantities are unchecked. No measured shift was compared for Nb. No measured shift was compared for Zr.", "limits": "There is no silicon channel, gate metal or fixed charge, and the layer was put at the interface by hand. The potentials have no explicit long-range electrostatics. PET-MAD's energies favour large dipoles more than r²SCAN's do, so it probably exaggerates differences between layers. The slab's free faces can set its gap. The melt's height is fixed by an assumed volume for each oxide, which the added thickness mostly repeats.", "note": "This is one small glass. Its step scatters from glass to glass by 0.6 to 1.2 V, depending on the layer, so only the mean of many is a prediction. A state's shares are as the DFT code divides it among the atoms, and another division would give other shares.", "zero_of_the_shifts": "The blank only adds HfO₂ to HfO₂, which should shift nothing, yet its vacuum step lies 0.26 ± 0.05 V from that of the stack with no layer, for an unknown cause. So the zero of these shifts is unsure by about that much, and those from the blank were mostly more negative than the measured ones. This layer's mean shift is negative from the blank and positive from the stack with no layer, so the calculation doesn't show which way it moves a threshold.", "threshold_shift_of_all_cells_V": {"mean": -0.132, "standard_error": 0.067, "cells": 126, "mean_from_the_stack_with_no_layer": 0.133}, "r2SCAN": {"vacuum_step_hafnia_less_silica_eV": -1.414, "slab_gap_eV": 3.175, "highest_filled_state_shares": {"Si": 0.0, "O": 0.94, "Hf": 0.05, "Nb": 0.01, "Zr": 0.0}, "lowest_empty_state_shares": {"Si": 0.01, "O": 0.31, "Hf": 0.0, "Nb": 0.64, "Zr": 0.04}, "threshold_shift_V": -0.607, "largest_force_left_eV_per_angstrom": 0.097, "dopants": {"Nb": {"effective_coordination_number": 4.5, "oxygen_bond_angstrom": 1.906, "share_of_its_oxygens_on_Si": 0.29, "share_of_its_oxygens_on_Hf": 0.41}, "Zr": {"effective_coordination_number": 5.1, "oxygen_bond_angstrom": 2.079, "share_of_its_oxygens_on_Si": 0.36, "share_of_its_oxygens_on_Hf": 0.64}}, "Si_O_Si_bridges": 41, "oxygens_on_one_Si": 14, "O_O_bonds": 0}, "structure_from_the_learned_potentials": {"cell_angstrom": [10.5, 10.5, 30.0], "elements": "Si O Si O Si O Si Si O O O Si O Si O O O Si O O O O Si O Si O O O O Si O O O O O O Si Si Si Si Si O O O O O Si O O O O O O O O O Si O O O Si Si O O O Si O Si O O Si Si O O Hf Hf O O Hf O Hf O O O O Hf Hf O Hf O Hf O O Hf O O O O O Hf O Hf O O O O Hf O O O O Hf O O Hf O O Hf Hf O O Hf O Hf Hf O Hf O O O Hf O O O Hf O O O O O O Hf Hf O Nb O O Zr O O Nb O O Nb Zr Nb O O Zr O O O O O O Zr O O O O", "tags": "01010000111111011111110110011001001011101000011110000010000101001101001012122112212112211222111221112121111122121111221112221212122122122212122211111111111111111111111111", "positions_angstrom": [[3.743, 9.258, 7.538], [4.793, 3.174, 11.354], [0.996, 9.025, 6.697], [2.91, 1.635, 10.407], [5.669, 6.847, 7.704], [3.729, 0.395, 7.752], [1.188, 6.043, 6.377], [9.689, 3.949, 6.146], [4.826, 7.688, 12.482], [4.307, 8.202, 20.793], [8.587, 5.032, 12.311], [9.555, 1.569, 10.034], [1.75, 7.013, 10.218], [1.824, 5.387, 10.568], [6.398, 7.084, 9.13], [5.092, 4.932, 13.192], [4.571, 2.47, 13.939], [8.8, 6.638, 12.417], [0.381, 4.731, 10.17], [8.702, 0.3, 10.632], [6.958, 3.062, 12.697], [1.9, 5.227, 12.197], [3.985, 4.706, 6.499], [7.051, 9.768, 13.148], [1.789, 0.773, 11.236], [5.349, 4.508, 5.573], [6.988, 3.467, 7.407], [8.76, 2.924, 10.577], [1.986, 0.876, 12.83], [10.188, 5.199, 8.812], [9.614, 4.097, 7.773], [0.455, 1.55, 10.787], [8.946, 6.193, 9.096], [3.477, 3.138, 6.737], [10.406, 6.96, 12.345], [4.702, 2.614, 8.819], [5.375, 3.329, 12.833], [7.543, 10.296, 9.63], [3.793, 2.958, 10.135], [4.295, 1.884, 7.434], [10.119, 5.0, 15.782], [2.595, 9.152, 6.389], [4.532, 5.652, 7.749], [8.241, 4.316, 5.441], [0.747, 9.041, 8.308], [2.956, 4.382, 9.96], [1.104, 6.273, 13.193], [8.143, 8.908, 8.962], [6.158, 9.849, 10.357], [8.18, 1.117, 6.402], [0.695, 7.567, 6.03], [9.844, 1.242, 8.412], [0.072, 10.287, 6.209], [0.232, 5.026, 5.56], [1.674, 9.698, 10.732], [2.716, 5.594, 5.974], [6.854, 4.629, 6.255], [5.634, 1.477, 6.622], [7.288, 1.22, 8.813], [9.485, 2.558, 13.068], [9.772, 1.103, 6.76], [8.47, 3.388, 12.146], [5.046, 8.304, 7.202], [3.22, 8.6, 8.931], [8.033, 7.405, 11.188], [7.932, 7.383, 9.559], [6.85, 6.189, 6.765], [1.752, 8.555, 9.584], [0.929, 5.877, 7.988], [10.278, 2.436, 5.962], [4.56, 8.57, 15.928], [7.044, 1.832, 7.317], [0.759, 5.242, 16.999], [3.146, 3.169, 22.547], [5.615, 8.543, 19.248], [1.897, 6.661, 24.133], [6.0, 4.916, 24.557], [10.169, 0.99, 16.855], [2.902, 6.65, 20.432], [0.751, 4.912, 24.559], [1.898, 3.163, 24.133], [4.346, 1.436, 20.87], [8.395, 3.163, 22.547], [5.599, 8.478, 17.16], [1.83, 1.459, 20.674], [9.809, 8.411, 23.029], [7.147, 3.164, 24.133], [3.405, 5.469, 15.368], [2.958, 3.027, 20.345], [0.753, 8.412, 24.553], [4.56, 8.415, 23.029], [5.674, 10.165, 22.743], [1.585, 10.164, 18.578], [5.605, 1.336, 18.98], [4.602, 3.163, 18.924], [0.752, 1.414, 24.556], [8.394, 6.666, 22.546], [9.478, 1.362, 20.945], [1.563, 6.911, 18.749], [8.15, 6.67, 20.433], [3.194, 4.917, 24.505], [5.524, 4.952, 18.999], [0.423, 6.66, 22.743], [1.797, 4.796, 20.234], [9.573, 4.993, 20.914], [9.562, 8.46, 20.916], [8.225, 10.226, 20.471], [3.362, 0.944, 16.637], [0.425, 3.164, 22.743], [3.144, 10.163, 22.545], [9.522, 3.469, 18.812], [9.81, 4.912, 23.03], [4.309, 5.039, 20.83], [6.88, 10.078, 18.848], [2.839, 10.308, 20.434], [9.542, 6.765, 18.972], [8.444, 1.417, 24.505], [1.896, 10.162, 24.13], [0.16, 5.028, 19.05], [1.769, 8.514, 20.689], [8.296, 7.409, 13.768], [9.81, 1.414, 23.029], [6.002, 1.414, 24.558], [7.146, 6.664, 24.132], [8.267, 0.308, 17.191], [3.194, 8.414, 24.503], [8.481, 3.088, 20.436], [3.194, 1.415, 24.498], [4.034, 6.385, 18.634], [8.441, 4.915, 24.502], [4.56, 4.915, 23.03], [7.046, 1.612, 20.351], [8.445, 8.414, 24.505], [8.394, 10.165, 22.548], [10.023, 1.66, 14.751], [5.674, 3.164, 22.744], [3.145, 6.664, 22.546], [6.003, 8.416, 24.556], [1.507, 1.589, 15.259], [0.421, 10.163, 22.743], [7.043, 8.418, 20.725], [4.562, 1.414, 23.027], [7.148, 10.164, 24.134], [5.673, 6.666, 22.742], [1.673, 1.224, 17.31], [2.388, 7.186, 13.609], [3.089, 8.055, 16.425], [7.047, 6.722, 16.633], [6.003, 5.154, 17.041], [4.392, 0.153, 12.493], [8.449, 9.316, 14.391], [4.437, 9.762, 14.901], [9.347, 9.913, 18.803], [5.556, 9.4, 12.116], [2.665, 6.258, 17.034], [4.148, 6.386, 13.834], [10.072, 9.968, 14.036], [8.136, 8.839, 16.243], [3.353, 0.961, 14.359], [9.82, 3.459, 15.606], [0.418, 5.636, 14.503], [1.94, 2.716, 18.361], [5.352, 7.291, 15.098], [7.126, 4.755, 20.194], [4.34, 10.184, 19.033], [0.319, 8.548, 19.275], [6.936, 1.728, 17.562], [8.782, 5.852, 16.18], [8.193, 0.694, 15.182], [6.815, 6.857, 18.746]]}, "structure_after_r2SCAN": {"cell_angstrom": [10.5, 10.5, 30.0], "elements": "Si O Si O Si O Si Si O O O Si O Si O O O Si O O O O Si O Si O O O O Si O O O O O O Si Si Si Si Si O O O O O Si O O O O O O O O O Si O O O Si Si O O O Si O Si O O Si Si O O Hf Hf O O Hf O Hf O O O O Hf Hf O Hf O Hf O O Hf O O O O O Hf O Hf O O O O Hf O O O O Hf O O Hf O O Hf Hf O O Hf O Hf Hf O Hf O O O Hf O O O Hf O O O O O O Hf Hf O Nb O O Zr O O Nb O O Nb Zr Nb O O Zr O O O O O O Zr O O O O", "tags": "01010000111111011111110110011001001011101000011110000010000101001101001012122112212112211222111221112121111122121111221112221212122122122212122211111111111111111111111111", "positions_angstrom": [[3.743, 9.258, 7.538], [4.873, 3.218, 11.287], [0.996, 9.025, 6.697], [2.904, 1.727, 10.427], [5.669, 6.847, 7.704], [3.729, 0.395, 7.752], [1.188, 6.043, 6.377], [9.689, 3.949, 6.146], [4.878, 7.853, 12.244], [4.886, 8.389, 20.455], [8.727, 5.104, 12.282], [9.56, 1.608, 9.999], [1.735, 7.065, 10.186], [1.871, 5.441, 10.493], [6.398, 7.084, 9.13], [5.331, 5.082, 12.939], [4.833, 2.636, 13.872], [8.889, 6.705, 12.432], [0.421, 4.761, 10.166], [8.718, 0.357, 10.638], [7.124, 3.121, 12.572], [2.04, 5.34, 12.113], [3.985, 4.706, 6.499], [7.236, 9.881, 13.014], [1.79, 0.845, 11.22], [5.349, 4.508, 5.573], [6.988, 3.467, 7.407], [8.814, 3.005, 10.471], [1.869, 1.065, 12.846], [10.188, 5.199, 8.812], [9.614, 4.097, 7.773], [0.47, 1.589, 10.715], [8.946, 6.193, 9.096], [3.477, 3.138, 6.737], [10.483, 7.088, 12.312], [4.702, 2.614, 8.819], [5.564, 3.465, 12.7], [7.558, 10.313, 9.656], [3.818, 3.012, 10.118], [4.295, 1.884, 7.434], [10.533, 4.978, 15.652], [2.595, 9.152, 6.389], [4.532, 5.652, 7.749], [8.241, 4.316, 5.441], [0.747, 9.041, 8.308], [3.001, 4.433, 9.892], [1.259, 6.431, 13.073], [8.148, 8.92, 8.992], [6.196, 9.889, 10.426], [8.18, 1.117, 6.402], [0.695, 7.567, 6.03], [9.844, 1.242, 8.412], [0.072, 10.287, 6.209], [0.232, 5.026, 5.56], [1.712, 9.765, 10.733], [2.716, 5.594, 5.974], [6.854, 4.629, 6.255], [5.634, 1.477, 6.622], [7.288, 1.22, 8.813], [9.712, 2.672, 12.892], [9.772, 1.103, 6.76], [8.625, 3.48, 12.049], [5.046, 8.304, 7.202], [3.22, 8.6, 8.931], [8.082, 7.434, 11.206], [7.933, 7.388, 9.58], [6.85, 6.189, 6.765], [1.757, 8.608, 9.586], [0.929, 5.877, 7.988], [10.278, 2.436, 5.962], [4.935, 8.69, 15.582], [7.044, 1.832, 7.317], [1.238, 5.297, 16.784], [3.73, 3.363, 22.234], [6.157, 8.724, 18.872], [2.482, 6.855, 23.82], [6.585, 5.11, 24.244], [10.764, 0.932, 16.444], [3.476, 6.834, 20.135], [1.335, 5.106, 24.247], [2.482, 3.357, 23.82], [4.935, 1.628, 20.559], [8.98, 3.357, 22.234], [6.009, 8.668, 16.776], [2.424, 1.653, 20.431], [10.394, 8.605, 22.716], [7.732, 3.358, 23.821], [3.644, 5.536, 15.083], [3.55, 3.203, 20.039], [1.338, 8.606, 24.24], [5.144, 8.609, 22.716], [6.259, 10.359, 22.431], [2.096, 10.355, 18.367], [6.179, 1.529, 18.692], [5.203, 3.351, 18.604], [1.337, 1.608, 24.243], [8.979, 6.86, 22.234], [10.044, 1.544, 20.63], [2.072, 7.062, 18.487], [8.661, 6.852, 20.102], [3.778, 5.111, 24.192], [6.079, 5.165, 18.639], [1.008, 6.854, 22.431], [2.379, 4.963, 19.946], [10.115, 5.172, 20.62], [10.124, 8.676, 20.625], [8.773, 10.411, 20.17], [3.72, 0.72, 16.251], [1.01, 3.358, 22.43], [3.728, 10.357, 22.232], [10.139, 3.614, 18.54], [10.395, 5.106, 22.717], [4.902, 5.244, 20.511], [7.422, 10.253, 18.513], [3.403, 10.493, 20.132], [10.076, 6.962, 18.702], [9.029, 1.611, 24.192], [2.481, 10.356, 23.817], [0.703, 5.223, 18.83], [2.341, 8.685, 20.4], [8.373, 7.404, 13.836], [10.395, 1.608, 22.716], [6.586, 1.608, 24.246], [7.73, 6.858, 23.819], [8.8, 0.444, 16.915], [3.779, 8.608, 24.191], [9.041, 3.262, 20.131], [3.778, 1.609, 24.185], [4.542, 6.562, 18.31], [9.026, 5.109, 24.189], [5.144, 5.109, 22.717], [7.614, 1.775, 20.065], [9.03, 8.608, 24.192], [8.978, 10.359, 22.235], [10.616, 1.721, 14.358], [6.258, 3.358, 22.432], [3.729, 6.858, 22.234], [6.587, 8.61, 24.243], [2.036, 2.051, 15.106], [1.006, 10.357, 22.43], [7.593, 8.602, 20.377], [5.146, 1.608, 22.715], [7.732, 10.358, 23.821], [6.258, 6.86, 22.429], [2.149, 1.347, 17.022], [2.536, 7.355, 13.45], [3.467, 8.2, 16.108], [7.538, 6.857, 16.15], [6.426, 5.367, 16.66], [4.318, 0.383, 12.26], [8.736, 9.509, 14.144], [4.86, 9.802, 14.422], [9.896, 10.107, 18.516], [5.565, 9.59, 12.202], [3.118, 6.397, 16.781], [4.307, 6.493, 13.576], [10.373, 9.945, 13.625], [8.57, 8.999, 16.019], [3.628, 1.11, 14.149], [10.273, 3.442, 15.386], [0.66, 5.716, 14.359], [2.606, 2.78, 18.077], [5.596, 7.357, 14.77], [7.694, 4.935, 19.829], [4.889, 10.397, 18.714], [0.865, 8.732, 19.009], [7.538, 1.924, 17.287], [9.214, 5.819, 16.12], [8.69, 0.826, 14.901], [7.326, 7.037, 18.38]]}, "run_times": ["melt and quench of 2 cells with the learned potential PET-MAD, 64 runs (170 atoms): 2,002 to 7,638 s each on 4 vCPUs (AMD EPYC, Intel Xeon).", "r²SCAN relaxation, 128 runs (170 atoms): 120 to 1,322 s each on 16 vCPUs (AMD EPYC, Intel Xeon).", "HSE06 single point, 4 runs (170 atoms): 693 to 792 s each on 16 vCPUs (AMD EPYC)."]}